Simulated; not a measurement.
{"formula": "Ba2Ca6Ir", "space_group": "Fm-3m", "property": "magnetic ground state among collinear orders", "method": {"name": "r²SCAN", "program": "dft", "known_error": "On metals with no moment on V to Ni or in an f shell in our tests, it told rightly whether a magnet has a net moment or is an antiferromagnet in 4 of 7, gave moments to 7 of 18 that have no magnetic order, and made weak magnets' moments several times too large. Its competing phases and elements may have used any of our builds. Put on one zero, their energies agreed within 0.13 meV per atom in nine of ten, but about one magnetic run in fifty ended in another state."}, "notes": ["The moments are spins alone, and a site's is that within a sphere whose radius is about 0.4 of its atom's shortest bond.", "The values with spin–orbit coupling rest on a further run, with no atom moved and the spins started along c. All the others leave it out."], "caution": "Some of these results are doubtful; see the notes after them.", "values": {"magnetic_order": "ferromagnetic", "kind_of_order_is_decided_in_this_method": true, "net_moment_μB_per_formula_unit": 1.19, "magnetisation_T": 0.036, "site_moments_μB": {"Ba": 0.11, "Ir": 0.05}, "spin_polarisation_at_fermi_level_percent": -17, "with_spin_orbit": {"net_spin_moment_μB_per_formula_unit": 0.85}, "without_it_on_the_same_k_points": {"net_spin_moment_μB_per_formula_unit": 0.81}, "list_of_orders": [{"order": "parallel spins", "energy_meV_per_magnetic_atom": 0}, {"order": "no moments", "energy_meV_per_magnetic_atom": 2.0}]}, "structure": {"cell": {"a": 11.605}, "sites": [["Ba", "8c", 0.25, 0.25, 0.25], ["Ca", "24e", 0.2397, 0, 0], ["Ir", "4a", 0, 0, 0]], "relaxed_in": "r²SCAN", "starting_structure": "a calculated one from the Alexandria database"}, "ground_state": {"method": "r²SCAN", "program": "dft", "energy_above_hull_meV_per_atom": 19}, "notes_on_the_results": {"notes": ["By their coarse meshes of k-points, the list's energies can be several meV off.", "The polarisation is averaged over about 0.1 eV, and is negative since it favours the minority spin.", "DFT often gives a metal weak moments that the real one lacks, so this one's may not be real.", "This is the lowest state found from four collinear starts. The list's distances and energies, per Ba, are from rougher runs with fewer k-points, on the structure relaxed from parallel spins. With the two compared states relaxed and with the full k-points, the best other state lies 9.6 meV per Ba higher. Most of the moment lies outside the spheres of the atoms that count as magnetic, so these energies aren't couplings between those atoms' spins.", "Its states at the Fermi level have no value with spin–orbit coupling, since the ground state and the further runs with it and without it don't all have the same net moment, which may or may not be the coupling's doing."]}}